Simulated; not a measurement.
{"formula": "K2Tl2HgBr6", "space_group": "C2/m", "property": "orbital make-up of the electronic states", "method": {"name": "r²SCAN+rVV10, with Löwdin's projections of the states", "program": "our DFT code", "known_error": "In our tests on 61 crystals, our DFT code and VASP agreed within 0.05 eV on a centre and 1 point on a share nine times in ten, but another choice of orbitals often changes a share by 10 to 60% of itself, and typically moves a centre by 0.1 eV, or by 0.3 for an early metal's d and 0.7 for a metal's p."}, "notes": ["Our DFT code projects the states on free atoms' orbitals, made orthogonal by Löwdin's method, and our own script averages over energy, so counts and shares are approximate.", "A shell's centre is the mean energy of the middle 80% of its filled states, over all its element's atoms, and its marks are the means around their 10% and 90% points. Its count includes its share of the bonds, so a formally empty shell has one too.", "Energies are from the valence-band top, and states are counted down to −17 eV. A shell may have gaps between its marks, so its centre is a mean and needn't be a level. Weight in a distant band can pull a mark far out, and the centre too.", "The shares of the highest filled and the lowest empty state are means over any states that are degenerate with them. Those within 0.3 eV can differ, since a flatter band nearby can outweigh that state.", "These states are calculated without spin–orbit coupling, which would split Br 4p, Hg 5d and Tl 6p.", "The remaining notes are on the crystal's structure and ground state.", "Without spin–orbit coupling, the gap in r²SCAN+rVV10 of a halide of Tl or Pb is typically about 10% too narrow."], "caution": "Some of these results are doubtful; see the notes after them.", "structure": {"cell": {"a": 8.037, "b": 13.121, "c": 7.807, "beta": 109.48}, "sites": [["K", "4g", 0, 0.3393, 0], ["Tl", "4h", 0, 0.1825, 0.5], ["Hg", "2a", 0, 0, 0], ["Br", "4i", 0.2084, 0, 0.7616], ["Br", "8j", 0.2243, 0.149, 0.2231]], "relaxed_in": "r²SCAN+rVV10", "starting_structure": "a calculated one from the Alexandria database"}, "values": {"filled_shells": {"K 3p": {"electrons_per_atom": 6.0, "centre_eV": -12.42, "lower_mark_eV": -12.5, "upper_mark_eV": -12.4}, "Tl 6s": {"electrons_per_atom": 1.9, "centre_eV": -3.56, "lower_mark_eV": -4.8, "upper_mark_eV": -0.4}, "Tl 6p": {"electrons_per_atom": 0.8, "centre_eV": null, "lower_mark_eV": null, "upper_mark_eV": -1.3}, "Hg 5d": {"electrons_per_atom": 10.0, "centre_eV": -5.74, "lower_mark_eV": -5.9, "upper_mark_eV": -4.8}, "Br 4p": {"electrons_per_atom": 5.6, "centre_eV": -1.61, "lower_mark_eV": -3.3, "upper_mark_eV": -0.7}}, "shares_within_0.3_eV_of_the_valence_band_top_percent": {"Br 4p": 73, "Tl 6s": 22, "Hg 5d": 4, "Tl 6p": 1, "the rest": 1}, "shares_within_0.3_eV_of_the_conduction_band_bottom_percent": {"Br 4p": 33, "Tl 6p": 11, "Tl 6s": 1, "the rest": 54}, "shares_of_the_highest_filled_state_percent": {"Br 4p": 72, "Tl 6s": 23, "Hg 5d": 4, "the rest": 1}, "shares_of_the_lowest_empty_state_percent": {"Br 4p": 30, "Tl 6p": 16, "the rest": 54}}, "ground_state": {"method": "r²SCAN+rVV10", "program": "our DFT code", "energy_above_hull_meV_per_atom": 59, "magnetic_order": "none"}, "notes_on_the_results": {"notes": ["Part of Tl 6p lies far down, among the s bands, which pull its lower mark down to −14.0 eV, and can pull its centre too, which comes out at −4.10 eV, so neither is given as a value.", "The highest energy at which K 3p holds most of the states is −12.31 eV, and the next band begins 2.20 eV above that.", "The rest of the states lies in shells that aren't named, such as most elements' outer s, or in no orbital, as between the atoms. At the conduction-band bottom it is so large that the named shells are a poor description. Most metals' empty p shells aren't projected on, so their neighbours' counts and shares take in part of that weight."]}, "run_times": {"this_property": ["Our DFT code, r²SCAN+rVV10 single point with density of states (11 atoms, 4×4×4 k-mesh, 648-point k-mesh for the density of states): 47 s on 16 vCPUs (Intel Xeon)."]}}